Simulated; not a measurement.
{"formula": "La6As5", "space_group": "C2/m", "property": "orbital make-up of the electronic states", "method": {"name": "r²SCAN+rVV10, with Löwdin's projections of the states", "program": "our DFT code", "known_error": "In our tests on 61 crystals, our DFT code and VASP agreed within 0.05 eV on a centre and 1 point on a share nine times in ten, but another choice of orbitals often changes a share by 10 to 60% of itself, and typically moves a centre by 0.1 eV, or by 0.3 for an early metal's d and 0.7 for a metal's p."}, "notes": ["Our DFT code projects the states on free atoms' orbitals, made orthogonal by Löwdin's method, and our own script averages over energy, so counts and shares are approximate.", "A shell's centre is the mean energy of the middle 80% of its filled states, over all its element's atoms, and its marks are the means around their 10% and 90% points. Its count includes its share of the bonds, so a formally empty shell has one too.", "Energies are from the Fermi level, and states are counted down to −12 eV, or −17 for La 5d, As 4s and As 4p. A shell may have gaps between its marks, so its centre is a mean and needn't be a level. Weight in a distant band can pull a mark far out, and the centre too.", "Densities of states are of both spins, and are converged to about 5%, except beside narrow peaks and in dips. Those at the Fermi level are averaged over about 0.1 eV, so beside a steep edge they take in its tail.", "The rest of the states lies in shells that aren't named, such as most elements' outer s, or in no orbital, as between the atoms. Most metals' empty p shells aren't projected on, so their neighbours' counts and shares take in part of that weight.", "The d shell of La is wide enough to take in part of the neighbours' states, so its weight in the filled states and at the Fermi level can be too high.", "The f shell of La is empty in the free atom, so its count is mixed in from other states, and its weight in the filled states and at the Fermi level depends much on the projection."], "caution": "The crystal's structure or ground state is in some doubt; see the notes after the results.", "structure": {"cell": {"a": 7.516, "b": 13.006, "c": 7.519, "beta": 109.48}, "sites": [["La", "4i", 0.2411, 0, 0.7577], ["La", "8j", 0.2427, 0.1722, 0.2452], ["As", "2a", 0, 0, 0], ["As", "4g", 0, 0.3343, 0], ["As", "4h", 0, 0.1666, 0.5]], "relaxed_in": "r²SCAN+rVV10", "starting_structure": "a calculated one from the Alexandria database"}, "values": {"filled_shells": {"La 5d": {"electrons_per_atom": 2.0, "centre_eV": null, "lower_mark_eV": null, "upper_mark_eV": -0.4}, "La 4f": {"electrons_per_atom": 0.1, "centre_eV": -2.06, "lower_mark_eV": -5.0, "upper_mark_eV": -0.7}, "As 4s": {"electrons_per_atom": 1.5, "centre_eV": -10.36, "lower_mark_eV": -10.7, "upper_mark_eV": -10.1}, "As 4p": {"electrons_per_atom": 3.8, "centre_eV": -2.43, "lower_mark_eV": -3.4, "upper_mark_eV": -1.8}}, "states_at_the_fermi_level_per_eV_per_atom": 0.47, "mean_states_per_eV_per_atom_in_ranges_from_the_fermi_level": {"−1.5 to 0 eV": 0.19, "−0.3 to 0 eV": 0.36, "0 to 0.3 eV": 0.66, "0 to 1.5 eV": 0.76}, "shares_at_the_fermi_level_percent": {"La 5d": 79, "La 4f": 6, "As 4p": 5, "As 4s": 1, "the rest": 9}, "states_at_the_fermi_level_per_eV_per_atom_of_its_element": {"La 5d": 0.68, "La 4f": 0.053, "As 4s": 0.007, "As 4p": 0.054}}, "ground_state": {"method": "r²SCAN+rVV10", "program": "our DFT code", "energy_above_hull_meV_per_atom": 19, "magnetic_order": "ferromagnetic"}, "notes_on_the_results": {"notes": ["Part of La 5d lies far down, among the s bands, which pull its lower mark down to −7.6 eV, and can pull its centre too, which comes out at −2.43 eV, so neither is given as a value.", "Within 1.5 eV of the Fermi level the density of states, per eV and atom and averaged over about 0.1 eV, is highest (1.53) at the upper end of that range. Unaveraged, it is under 0.002, as in a gap or a very light band, from about −1.38 to −1.13 eV.", "The remaining notes are on the crystal's structure and ground state.", "DFT often gives a metal weak moments that the real one lacks, so this one's may not be real."]}, "run_times": {"this_property": ["Our DFT code, r²SCAN+rVV10 single point with density of states (11 atoms, 180 k-points, 1,210-point k-mesh for the density of states, spin-polarised): 2.4 min on 16 vCPUs (AMD EPYC)."]}}